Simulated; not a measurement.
{"formula": "SrZn2InSn", "space_group": "I4mm", "property": "Mössbauer parameters", "of": {"nucleus": "119Sn"}, "method": {"name": "r²SCAN", "program": "dft", "known_error": "In our tests its isomer shifts missed 27 measured ones by 0.12 mm/s on average, and its splittings were typically a quarter off, and too large for tin(II)."}, "notes": ["The parameters are for atoms at rest. Velocities are for the γ ray of 23.87 keV. The splitting has the sign of eQVzz, for the excited level's tabulated quadrupole moment Q of −132 mb (Stone, IAEA, INDC(NDS)-0833, 2021).", "The isomer shift is against CaSnO₃ or SnO₂, from the density at the nucleus by a straight line that is fitted to the measured shifts of 27 sites. How well it ranks similar crystals hasn't been tested.", "Spin–orbit coupling is left out, which can move the gradients at and beside In and Sn. In our tests it moved some heavy elements' by next to nothing, and Bi's in Bi₂Se₃ by over half."], "structure": {"cell": {"a": 4.541, "c": 11.777}, "sites": [["Sr", "2a", 0, 0, 0], ["Zn", "4b", 0, 0.5, 0.2482], ["In", "2a", 0, 0, 0.6223], ["Sn", "2a", 0, 0, 0.3794]], "relaxed_in": "r²SCAN", "starting_structure": "a calculated one from the Open Quantum Materials Database"}, "values": {"sites": {"Sn": {"isomer_shift_mm_per_s": 1.87, "quadrupole_splitting_mm_per_s": -0.31, "Vzz_1e21_V_per_m2": 3.77, "asymmetry": 0, "Vzz_axis": "along c (towards a neighbouring In)"}}}, "ground_state": {"method": "r²SCAN", "program": "dft", "energy_above_hull_meV_per_atom": 41, "magnetic_order": "none"}, "notes_on_the_results": {"notes": ["By Löwdin's projections, Sn's valence shell holds 1.46 s and 3.49 p electrons, of which the p orbital along the axis of Vzz holds 1.07 electrons, and the two across it 1.21 each on average. These counts move charge from anions to cations, so they compare only between sites with like neighbours, and to about 0.03 electron. In our tests an imbalance of under 0.2 electron followed the gradient poorly. In a few test crystals an s electron was worth about +3.6 mm/s of shift, and a p electron −0.4."]}, "run_times": {"this_property": ["r²SCAN single point with electric field gradients (5 atoms, 3,888 k-points): 17 s on 16 vCPUs (AMD EPYC).", "r²SCAN single point with electric field gradients (5 atoms, 1,600 k-points): 31 s on 4 vCPUs (AMD EPYC).", "r²SCAN single point (5 atoms, 864 k-points): 26 s on 4 vCPUs (AMD EPYC).", "Together these used 8.3 vCPU-minutes."]}}